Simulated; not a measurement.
{"material": "amorphous SiO₂/largely crystalline HfO₂ with an oxide layer of 75% Nb and 25% Be", "family": "dipole layers between amorphous silica and largely crystalline hafnia", "design": {"dopant": "Nb", "codopant": "Be", "share": 25}, "added_cations_1e14_per_cm2": {"Be": 1.81, "Nb": 5.44}, "method": "Learned potentials made this structure. NEP89 quenched the two films, and PET-MAD relaxed them, and then, with every mass set to 25 u, melted the middle of the stack at 5000 K, held it at 3200 K for 4.5 ps, cooled it to 1400 K in 9 ps and then to 100 K, and relaxed it. r²SCAN in our DFT code at 500 eV (PAW, Γ point, dipole correction) then relaxed it for up to 12 steps, towards 0.12 eV/Å. Atoms tagged 0 stayed where the potentials put them, and those tagged 2 moved as one body. The undoped stacks' and crystalline oxides' values were calculated beforehand in our DFT code, with the same PAW files. A threshold shift is the vacuum step of a blank, which is the same stack with a layer of HfO₂, less this stack's.", "check_against_measurements": {"summary": "This method missed its check against measured shifts twice. At first, against the stack with no layer, only three of La, Al, Y, Mg and Sc had the right sign, where four were asked. The blank was brought in after that, and Ti, Ta, Sr and three lanthanides were tried, the last with Y standing in for them in the melt. Differences between layers were then 0.32 V off (root mean square), where 0.25 was allowed and predicting no change gives 0.44. Against the blank, ten of the 11 shifts were too negative, and two of the three measured as positive weren't reproduced. The most negative shift was about twice the largest reported for it, and for the four new elements with negative measured shifts, differences were no better than predicting none. So the check supports a large change's direction, and not its size. Most measured doses are unknown, and two values are inferred from abstracts. The other elements, and the gap, thickness and energy, are unchecked.", "properties": {"threshold shift": {"bar": "missed, with differences between layers 0.32 V off, where 0.25 was allowed and predicting no change gives 0.44, and two of three measured positive shifts not reproduced", "least_change_taken_as_resolved": "0.75 V"}}}, "limits": "There is no silicon channel, gate metal or fixed charge, and the layer was put at the interface by hand. The potentials have no explicit long-range electrostatics. PET-MAD's energies favour large dipoles more than r²SCAN's do, so it probably exaggerates differences between layers. The slab's free faces can set its gap. The melt's height is fixed by an assumed volume for each oxide, which the added thickness mostly repeats.", "zero_of_the_shifts": "The blank only adds HfO₂ to HfO₂, which should shift nothing, yet its vacuum step lies 0.26 ± 0.05 V from that of the stack with no layer, for an unknown cause. So the zero of these shifts is unsure by about that much, and those from the blank were mostly more negative than the measured ones. This layer's mean shift is negative from the blank and positive from the stack with no layer, so the calculation doesn't show which way it moves a threshold.", "cells": 128, "threshold_shift_V": {"mean": -0.161, "standard_error": 0.064}, "added_thickness_angstrom": {"mean": 2.816, "standard_error": 0.022}, "slab_gap_r2SCAN_plus_HSE06_opening_eV": {"mean": 4.149, "standard_error": 0.035}, "energy_per_cation_from_crystalline_oxide_eV": {"mean": 0.169, "standard_error": 0.033}, "single_cells_shifts_V": [0.35, -0.11, -0.74, -1.0, -0.7, -0.04, 0.44, -0.95, -1.76, -0.9, -0.28, -0.38, 0.34, 0.29, -0.27, 0.39, -0.58, -0.47, 0.1, 0.97, -0.31, 0.69, -0.56, -0.62, -1.51, 0.32, -0.96, -0.69, -0.25, -0.12, -0.11, -0.25, -0.18, 1.43, 0.44, -0.12, -0.39, -0.33, 0.47, -0.16, -1.12, 1.44, -0.94, 0.59, 0.09, 0.97, 1.92, -0.31, -0.62, 0.08, 0.22, -0.12, 0.27, 0.85, 0.4, 0.32, -0.47, 0.12, 0.16, -1.06, 0.76, 0.3, 0.45, -0.74, -1.11, -0.58, -0.28, 0.49, 0.54, 0.21, 0.59, 0.76, -0.46, -0.39, 0.74, -0.25, -1.38, -0.8, -0.45, -0.25, 0.69, -0.12, -0.86, -0.26, -0.66, 0.3, -0.65, -0.52, -0.5, -0.18, -0.54, -0.45, 0.62, -0.13, 0.33, 0.52, -1.71, 0.12, -1.08, -2.81, -0.99, 0.51, -0.24, -0.43, 0.41, 0.01, 0.1, -0.47, -0.39, -0.17, -0.14, -0.26, -1.89, 0.12, 0.18, 0.12, 0.31, -0.36, -0.85, -0.34, -1.07, 0.08, 2.48, -0.21, 0.36, -0.94, 0.23, -1.29], "report": "Means over 128 cells, each ± its standard error. Learned potentials melted, quenched and relaxed them, and r²SCAN relaxed their middles further.\nThreshold shift from the blank: −0.16 ± 0.06 V. Single cells scatter by 0.73 V, with quartiles of −0.56, −0.18 and +0.31 V.\nThat is a dipole of −0.06 ± 0.02 D for each added cation, counted positive where the hafnia's side is positive.\nFrom the stack with no layer, the shift would be +0.10 ± 0.07 V. The check against measurements didn't settle which zero is better. The two zeros give opposite signs here.\nFormal ionic charges on the same atoms, with no electronic screening, would give −0.66 ± 0.35 V from the blank.\nIn 4 of the cells, HSE06 at fixed atoms moves the shift by −0.06 ± 0.01 V. That isn't included.\nNo measured shift was compared for Be.\nNo measured shift was compared for Nb.\nBe: effective coordination number 3.2, with Be–O bonds of 1.57 Å. Of its oxygens, 35% also bind Si and 48% Hf. Its depths have a standard deviation of 2.5 Å.\nNb: effective coordination number 4.6, with Nb–O bonds of 1.92 Å. Of its oxygens, 24% also bind Si and 59% Hf. Its depths have a standard deviation of 1.7 Å.\nAgainst the stack with no layer, Si–O–Si bridges change by −0.9 ± 0.2 a cell, and oxygens on just one Si by +1.9 ± 0.4. Against the blank, whose HfO₂ itself opens about two bridges, they change by +1.1 ± 0.2 and −2.2 ± 0.3.\nThickness added to the stack with no layer: +2.82 ± 0.02 Å. The melt was held 2.66 Å taller, by an assumed 36.7 Å³ for each added cation with its oxygen, so this thickness mostly repeats an input.\nGap of the whole slab: 4.15 ± 0.04 eV, against 5.09 in the blank. It is r²SCAN's mean of 3.11 eV, plus the 1.04 eV that HSE06 adds in 4 of the cells.\nIn r²SCAN the highest filled state lies 95% on O, with 40% in the two unmelted outer layers. In r²SCAN the lowest empty state lies 63% on Nb, 32% on O, with 1% in the two unmelted outer layers. A state's shares are as our DFT code divides it among the atoms, and another division would give other shares.\nEnergy to take in a cation from BeO (space group 186, relaxed in r²SCAN in VASP) and Nb₂O₅ (space group 15, relaxed in r²SCAN in VASP): +0.17 ± 0.03 eV. It includes what the fast quench leaves in the glass.\nr²SCAN's root mean square force on the melted atoms was 0.17 eV/Å before it relaxed them. The largest force left in a cell has a median of 0.10 eV/Å, and is at most 1.10.", "run_times": ["melt and quench of 2 cells with the learned potential PET-MAD, 64 runs (169 atoms): 3,645 to 6,798 s each on 4 vCPUs (AMD EPYC).", "r²SCAN relaxation in our DFT code, 128 runs (169 atoms): 113 to 1,267 s each on 16 vCPUs (AMD EPYC, Intel Xeon).", "HSE06 single point in our DFT code, 4 runs (169 atoms): 490 to 841 s each on 16 vCPUs (AMD EPYC, Intel Xeon)."]}